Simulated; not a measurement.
{"formula": "Ba2CeNbO6", "space_group": "I4/m", "property": "electric field gradients and quadrupole couplings", "method": {"name": "r²SCAN+U (U = 1 eV on Ce)", "program": "dft", "known_error": "In our tests on 74 crystals, none a known magnet or with a U, 83 quadrupole couplings lay typically 10% from the measured ones, but small ones can be far off, and in four salts with nearly degenerate d orbitals Fe's Mössbauer splittings were mostly 1.6 to 3 times too large."}, "notes": ["The gradients are for atoms at rest. Vzz is the tensor's principal value of largest size. A coupling is the size of eQVzz/h, for the isotope's tabulated quadrupole moment Q (Stone, IAEA, INDC(NDS)-0833, 2021). A site's number counts its element's sites in the structure's order.", "Spin–orbit coupling is left out, which can move the gradients at and beside Ce. In our tests it moved some heavy elements' by next to nothing, and Bi's in Bi₂Se₃ by over half.", "The gradients are those of the magnetic state, whose order, uneven filling of the orbitals or slight distortion can give a site a gradient or an asymmetry that the structure's symmetry forbids. Where it makes a site's atoms differ, the largest is given. An NQR line leaves out the hyperfine field of that order, which would split it.", "The remaining notes are on the crystal's structure and ground state.", "In our tests on UO₂, CeO₂ and CeF₃, the gap in r²SCAN+U was about 1 to 3 eV too narrow (against the measured gaps in Chen and Kaltsoyannis, J. Phys. Chem. C 126, 11426, 2022; Lukens et al., Chemical Science, 2023; and Itoh et al., Journal of Luminescence, 2009).", "r²SCAN+U can choose the wrong magnetic order, or give one to a crystal that really has none."], "caution": "The crystal's structure or ground state is in some doubt; see the notes after the results.", "structure": {"cell": {"a": 6.054, "c": 8.714}, "sites": [["Ba", "4d", 0, 0.5, 0.25], ["Ce", "2a", 0, 0, 0], ["Nb", "2b", 0, 0, 0.5], ["O", "4e", 0, 0, 0.2699], ["O", "8h", 0.2226, 0.3201, 0]], "relaxed_in": "r²SCAN+U (U = 1 eV on Ce)", "starting_structure": "a guess, made by putting other elements into another crystal's structure, and relaxing or resizing it with learned potentials"}, "values": {"sites": {"Ba": {"Vzz_1e21_V_per_m2": -9.61, "asymmetry": 0.0, "isotope": "137Ba", "quadrupole_coupling_size_MHz": 54.9, "highest_NQR_line_MHz": 27.4}, "Ce": {"Vzz_1e21_V_per_m2": null}, "Nb": {"Vzz_1e21_V_per_m2": 0.4, "asymmetry": 0.0, "Vzz_axis": "along c (towards a neighbouring O)", "isotope": "93Nb", "quadrupole_coupling_size_MHz": 3.08, "highest_NQR_line_MHz": 0.514}, "O1": {"Vzz_1e21_V_per_m2": -1.66, "asymmetry": 0.0, "isotope": "17O", "quadrupole_coupling_size_MHz": 1.03, "highest_NQR_line_MHz": 0.308}, "O2": {"Vzz_1e21_V_per_m2": -1.16, "asymmetry": 0.6, "isotope": "17O", "quadrupole_coupling_size_MHz": 0.72, "highest_NQR_line_MHz": 0.204}}}, "ground_state": {"method": "r²SCAN+U", "program": "dft", "energy_above_hull_meV_per_atom": 0, "magnetic_order": "ferromagnetic", "kind_of_order_is_decided_in_this_method": false}, "notes_on_the_results": {"notes": ["In 10²¹ V/m², Vzz comes out as −0.36 (asymmetry 0.00) at Ce. That isn't given as a value, since the f shell may be partly filled, and this calculation can't be relied on for which of its orbitals are filled.", "By Löwdin's projections, Nb's d orbitals hold 3.04 electrons, and dxy + dx²−y² − (dxz + dyz)/2 − dz² is +0.01, with z along the axis of Vzz. These counts move charge from anions to cations, so they compare only between sites with like neighbours, and to about 0.03 electron. A positive imbalance makes Vzz more positive, but uneven p orbitals, which aren't counted, often outweigh it.", "The remaining notes are on the crystal's structure and ground state.", "The magnetic order is undecided, since the lowest states are too close to rank with confidence.", "The electrons with a U may settle in several states, and this is the lowest that a search found in this cell."]}, "run_times": {"this_property": ["r²SCAN+U single point with electric field gradients (10 atoms, 6×6×6 k-mesh, spin-polarised): 62 s on 4 vCPUs (Intel Xeon).", "r²SCAN+U single point (10 atoms, 6×6×6 k-mesh, spin-polarised): 58 s on 4 vCPUs (Intel Xeon).", "Together these used 8.0 vCPU-minutes."]}}